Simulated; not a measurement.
{"formula": "CaSbTe2", "space_group": "P4/mmm", "property": "plasma frequency and Fermi velocity", "method": {"name": "r²SCAN+rVV10", "program": "The DFT code and BoltzTraP2 26.3.1", "known_error": "In our tests on 28 metals, its plasma frequencies missed the measured ones by 13% in the median and were mostly too high, most of all in the magnets Fe and FeSn, at 1.7 and 2.6 times the measured."}, "notes": ["BoltzTraP2 interpolated the bands from 168 irreducible k-points. The sums over the Fermi surface are at 300 K, without spin–orbit coupling. The plasma frequency is Drude's, unscreened. All electrons are taken to have one mean free path λ, which isn't calculated. Correlations that make electrons heavier are left out."], "values": {"plasma_frequency_eV": 6.92, "rms_fermi_velocity_1e5_m_per_s": 13.2, "resistivity_times_mean_free_path_1e-16_ohm_m2": 14.1, "lowest_plasma_frequency_eV": 6.66, "highest_plasma_frequency_eV": 7.05, "resistivity_times_mean_free_path_along_best_axis_1e-16_ohm_m2": 13.9, "resistivity_times_mean_free_path_along_worst_axis_1e-16_ohm_m2": 14.6}, "structure": {"cell": {"a": 4.462, "c": 6.36}, "sites": [["Ca", "1a", 0, 0, 0], ["Sb", "1d", 0.5, 0.5, 0.5], ["Te", "1b", 0, 0, 0.5], ["Te", "1c", 0.5, 0.5, 0]], "relaxed_in": "r²SCAN+rVV10", "starting_structure": "a calculated one from the Alexandria database"}, "ground_state": {"method": "r²SCAN+rVV10", "program": "dft", "energy_above_hull_meV_per_atom": 105, "magnetic_order": "none"}, "notes_on_the_results": {"notes": ["The plasma frequency is 7.05 eV in the ab plane and 6.66 along c, with a root mean square of 6.92. On their own k-mesh, these sums have 0.33 states per eV and atom at the Fermi level.", "The resistivity times λ is 13.9 × 10⁻¹⁶ Ω m² in the ab plane and 14.6 along c, with a harmonic mean of 14.1."]}, "run_times": {"this_property": ["r²SCAN+rVV10 single point with band energies, 2 runs (4 atoms, 384 k-points): 21 s (bands at 168 k-points) and 22 s (bands at 72 k-points) on 4 vCPUs (Intel Xeon).", "r²SCAN+rVV10 single point with band energies (4 atoms, 384 k-points, bands at 320 k-points): 8 s on 16 vCPUs (Intel Xeon).", "BoltzTraP2, band interpolation and Boltzmann transport, 2 runs (4 atoms, 3 bands): 8 s (168 irreducible k-points) and 11 s (72 irreducible k-points) on 4 vCPUs (Intel Xeon).", "Together these used 6.3 vCPU-minutes."]}}